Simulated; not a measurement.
{"formula": "LaIrI", "space_group": "P-3m1", "property": "electric field gradients and quadrupole couplings", "method": {"name": "r²SCAN+rVV10", "program": "dft", "known_error": "These runs use's own PAW data, which differ from the ground state's."}, "notes": ["The gradients are for atoms at rest. Vzz is the tensor's principal value of largest size. A coupling is the size of eQVzz/h, for the isotope's tabulated quadrupole moment Q (Stone, IAEA, INDC(NDS)-0833, 2021).", "Spin–orbit coupling is left out, which can move the gradients at and beside Ir and I. In our tests it moved some heavy elements' by next to nothing, and Bi's in Bi₂Se₃ by over half."], "caution": "Some of these results are doubtful; see the notes after them.", "values": {"sites": {"La": {"Vzz_1e21_V_per_m2": -6.88, "asymmetry": 0.0, "isotope": "139La", "quadrupole_coupling_size_MHz": 34.3, "highest_NQR_line_MHz": 7.35}, "Ir": {"Vzz_1e21_V_per_m2": 15.2, "asymmetry": 0.0, "Vzz_axis": "along c", "isotope": "191Ir", "quadrupole_coupling_size_MHz": 299, "highest_NQR_line_MHz": 150}, "I": {"Vzz_1e21_V_per_m2": 2.97, "asymmetry": 0.0, "isotope": "127I", "quadrupole_coupling_size_MHz": 49.4, "highest_NQR_line_MHz": 14.8}}}, "structure": {"cell": {"a": 4.368, "c": 11.534}, "sites": [["La", "2c", 0, 0, 0.1652], ["Ir", "2d", "1/3", "2/3", 0.0029], ["I", "2d", "1/3", "2/3", 0.6463]], "relaxed_in": "r²SCAN+rVV10", "starting_structure": "a calculated one from the Alexandria database"}, "ground_state": {"method": "r²SCAN+rVV10", "program": "dft", "energy_above_hull_meV_per_atom": 0, "magnetic_order": "none"}, "notes_on_the_results": {"notes": ["By Löwdin's projections in the DFT code, Ir's d orbitals hold 8.03 electrons, and dxy + dx²−y² − (dxz + dyz)/2 − dz² is −0.33, with z along the axis of Vzz. These counts move charge from anions to cations, so they compare only between sites with like neighbours, and to about 0.03 electron. A positive imbalance makes Vzz more positive, but uneven p orbitals, which aren't counted, often outweigh it.", "The gradient at Ir is less sure than the known error says.", "At La and I, a coarser mesh of k-points may change the gradient by up to a quarter, or by 0.04 × 10²¹ V/m² where it is small."]}, "run_times": {"this_property": ["r²SCAN+rVV10 single point with electric field gradients (6 atoms, 2,541 k-points): 47 s on 4 vCPUs (Intel Xeon).", "r²SCAN+rVV10 single point with electric field gradients on a coarser k-mesh as a check (6 atoms, 1,125 k-points): 36 s on 4 vCPUs (Intel Xeon).", "r²SCAN+rVV10 single point (6 atoms, 605 k-points): 36 s on 4 vCPUs (Intel Xeon).", "Together these used 7.9 vCPU-minutes."]}}